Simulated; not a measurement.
{"formula": "YMg8Ag4", "space_group": "I4/mmm", "property": "Bader charges", "method": {"name": "r²SCAN, with Bader's analysis of the density", "program": "our DFT code", "known_error": "In our tests on over 100 crystals, our DFT code's and VASP's mean charges of an element differed by 0.01 e in the median, and by about 0.3 e at most, in perchlorates, where our DFT code's match a calculation with all the electrons."}, "notes": ["Sites are numbered by element in the order of the structure's list, and are given only where an element's atoms differ by 0.05 e or more.", "A Bader charge is not an oxidation state: in a salt it's usually smaller, and in an alloy it also counts how the atoms share the space.", "Our own script averages the atoms' charges, and gives any maximum of the density on a bond between two like atoms of a non-metal or metalloid to those atoms.", "Electrons between the atoms, as in an electride, count as an atom's unless the density has a maximum there."], "structure": {"cell": {"a": 9.76, "c": 5.62}, "sites": [["Y", "2a", 0, 0, 0], ["Mg", "8i", 0.343, 0, 0], ["Mg", "8j", 0.2864, 0.5, 0], ["Ag", "8f", 0.25, 0.25, 0.25]], "relaxed_in": "r²SCAN", "starting_structure": "a calculated one from the Alexandria database"}, "values": {"mean_charges_e": {"Y": 1.41, "Mg": 1.16, "Ag": -2.67}, "charges_of_unlike_sites_e": {"Mg1": 1.09, "Mg2": 1.23}, "mean_basin_volumes_Å3": {"Y": 20.9, "Mg": 10.5, "Ag": 40.7}}, "ground_state": {"method": "r²SCAN", "program": "our DFT code", "energy_above_hull_meV_per_atom": 11, "magnetic_order": "none"}, "run_times": {"this_property": ["Our DFT code, r²SCAN single point with Bader charges (13 atoms, 320 k-points): 32 s on 4 vCPUs (AMD EPYC)."]}}